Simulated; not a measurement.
{"formula": "RuTa3S8", "space_group": "Imm2", "property": "plasma frequency and Fermi velocity", "method": {"name": "r²SCAN+rVV10", "program": "The DFT code and BoltzTraP2 26.3.1", "known_error": "In our tests on 28 metals, its plasma frequencies missed the measured ones by 13% in the median and were mostly too high, most of all in the magnets Fe and FeSn, at 1.7 and 2.6 times the measured."}, "notes": ["BoltzTraP2 interpolated the bands from 389 irreducible k-points. The sums over the Fermi surface are at 300 K, without spin–orbit coupling. The plasma frequency is Drude's, unscreened. All electrons are taken to have one mean free path λ, which isn't calculated. Correlations that make electrons heavier are left out.", "These are the figures of the magnetic order that is given, and can change much with that order.", "The remaining notes are on the crystal's structure and ground state.", "r²SCAN+rVV10 can give a metal moments that are too large, or that the real one lacks, and can choose the wrong order."], "caution": "Some of these results are doubtful; see the notes after them.", "structure": {"cell": {"a": 3.326, "b": 24.214, "c": 5.633}, "sites": [["Ru", "2a", 0, 0, 0], ["Ta", "2b", 0, 0.5, -0.0073], ["Ta", "4d", 0, 0.2503, 0.0081], ["S", "4d", 0, 0.0639, 0.3253], ["S", "4d", 0, 0.1849, 0.6748], ["S", "4d", 0, 0.3142, 0.6732], ["S", "4d", 0, 0.4397, 0.3386]], "relaxed_in": "r²SCAN+rVV10", "starting_structure": "a calculated one, made by putting other elements into a structure from the Materials Project or the Crystallography Open Database and relaxing it with the learned potential PET-OMat"}, "values": {"plasma_frequency_eV": 1.18, "rms_fermi_velocity_1e5_m_per_s": 1.78, "resistivity_times_mean_free_path_1e-16_ohm_m2": 73.3, "lowest_plasma_frequency_eV": 0.18, "highest_plasma_frequency_eV": 1.85, "resistivity_times_mean_free_path_along_best_axis_1e-16_ohm_m2": 30.9, "resistivity_times_mean_free_path_along_worst_axis_1e-16_ohm_m2": null}, "ground_state": {"method": "r²SCAN+rVV10", "program": "dft", "energy_above_hull_meV_per_atom": 50, "magnetic_order": "antiferromagnetic"}, "notes_on_the_results": {"notes": ["The plasma frequency is 1.85 eV along a, 0.85 along c and 0.18 along b, with a root mean square of 1.18. On their own k-mesh, these sums have 0.32 states per eV and atom at the Fermi level.", "The resistivity times λ is 30.9 × 10⁻¹⁶ Ω m² along a, 124 along c and 2000 along b, with a harmonic mean of 73.3. A product of over 999 isn't given as a value, since it is only rough, and the k-mesh's noise can make it far too low.", "A plasma frequency under 0.2 eV may be mostly the k-mesh's noise."]}, "run_times": {"this_property": ["r²SCAN+rVV10 single point with band energies, 5 runs (24 atoms, 324 k-points, spin-polarised): from 82 s (bands at 56 k-points) to 4.1 min (bands at 320 k-points) on 16 vCPUs (AMD EPYC), summing to 15 min.", "BoltzTraP2, band interpolation and Boltzmann transport, 3 runs (24 atoms, 12 bands): from 2 s (56 irreducible k-points) to 3 s (389 irreducible k-points) on 4 vCPUs (AMD EPYC), summing to 8 s.", "Together these used 3.9 vCPU-hours."]}}